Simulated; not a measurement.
{"formula": "BaHf2O5", "space_group": "C2/m", "property": "point defect", "of": {"defect": "O vacancy", "site": ["O", "4i", 0.297, 0, 0.6213]}, "method": {"name": "HSE06 supercell at one k-point, with the atoms held where r²SCAN left them after a search in PBEsol, and corrected for its size", "program": "VASP 6.6.1, with our DFT code for the band gap and the permittivities, and pydefect 0.10.1 for the correction", "known_error": "Seven anion vacancies' levels were 0.5 eV from measured ones on average."}, "notes": ["Charges from +2 to 0 were calculated, in a supercell of 72 atoms whose images lie 9.8 Å apart. There, at one mean-value k-point, away from Γ, VASP relaxed seven defect structures with PBEsol, and then, with r²SCAN, the best at each charge that the defect held. A relaxation stops, often at its first step in the second functional, once it is predicted to gain under 4 meV more in the first or 8 meV in the second, and that gain is counted. One that runs out of steps may have up to 50 meV left. The size correction (after Kumagai and Oba) uses a static permittivity of 19 to 35 by axis. Of three sites it is on the one that is lowest at a charge of +2, by 1.07 and 3.42 eV in PBEsol. Its other charges were started only there, and on another site its levels may differ. Of the eight sites that O has, only three were calculated.", "VASP then ran HSE06 on three of the defect's structures and on the perfect cell, with the atoms held. Those are the states that were stable in r²SCAN or might become so, and the hybrid hasn't tested any other charge. The valence-band top is the perfect cell's highest level, moved by r²SCAN's step from its k-point to the true top, and the gap of 5.1 eV is HSE06's by our DFT code. These values leave out spin–orbit coupling, which hardly changes the ground state's gap.", "The remaining notes are on the crystal's structure and ground state.", "The gap in r²SCAN is typically 20 to 30% too narrow, by our tests."], "caution": "Some of these results are doubtful; see the notes after them.", "structure": {"cell": {"a": 18.239, "b": 4.098, "c": 9.808, "beta": 102.3}, "sites": [["Ba", "2a", 0, 0, 0], ["Ba", "4i", 0.1484, 0, 0.4995], ["Hf", "4i", 0.2919, 0, 0.1292], ["Hf", "4i", 0.3421, 0, 0.8177], ["Hf", "4i", 0.462, 0, 0.2918], ["O", "2d", 0, 0.5, 0.5], ["O", "4i", 0.0379, 0, 0.7226], ["O", "4i", 0.1765, 0, 0.1612], ["O", "4i", 0.2371, 0, 0.8993], ["O", "4i", 0.297, 0, 0.6213], ["O", "4i", 0.3501, 0, 0.3193], ["O", "4i", 0.3872, 0, 0.0605], ["O", "4i", 0.4489, 0, 0.8077]], "relaxed_in": "r²SCAN", "starting_structure": "a guess, made by putting other elements into another crystal's structure, and relaxing or resizing it with learned potentials"}, "values": {"host_band_gap_eV": 5.11, "stable_charges": [2, 1, 0], "further_charges_may_be_stable": true, "transition_levels": [{"charges": "+2/+1", "above_valence_band_eV": 3.54, "below_conduction_band_eV": 1.57}, {"charges": "+1/0", "above_valence_band_eV": 4.35, "below_conduction_band_eV": 0.76}]}, "ground_state": {"method": "r²SCAN", "program": "our DFT code", "energy_above_hull_meV_per_atom": 93, "magnetic_order": "none"}, "notes_on_the_results": {"notes": ["As the Fermi level rises through the gap, the defect's charge goes from +2 to +1, then 0. (+2/+1) lies 3.54 eV above the valence-band top and 1.57 eV below the conduction-band bottom. (+1/0) lies 4.35 eV above the valence-band top and 0.76 eV below the conduction-band bottom. No negative state was found to be stable in the gap.", "Counting from the valence-band top, the study from r²SCAN's energies, in the same gap, has (+2/+1) at 3.46 eV; (+1/0) at 4.37 eV.", "At a charge of +2, its nearest Hf (at first 1.93 Å away) moves about 0.45 Å outwards. At a charge of +1, with one unpaired electron and 52% of the atoms' spin on one Hf, its nearest Hf (at first 1.93 Å away) moves about 0.25 Å outwards. At a charge of 0, its nearest Hf (at first 1.93 Å away) moves about 0.05 Å outwards.", "No run was made at a negative charge, since the search stops where PBEsol shows no level of the defect's own for more electrons, so such a state isn't ruled out.", "HSE06 often makes so wide a gap too narrow, by a few tenths of an eV or, in the widest, by over 2 eV, so levels may lie further from one edge or both than is given, and one just inside the true gap may be missed."]}, "run_times": {"this_property": ["Our DFT code, r²SCAN single point (24 atoms, 24 k-points): 13 s on 4 vCPUs (AMD EPYC).", "Our DFT code, HSE06 single point with band energies (24 atoms, 25 k-points, bands at 2 k-points): 3.7 min on 16 vCPUs (Intel Xeon).", "Our DFT code, r²SCAN single point with band energies (24 atoms, 60 k-points, bands at 4 k-points): 11 s on 16 vCPUs (AMD EPYC).", "Our DFT code, r²SCAN DFPT Γ-point phonons, permittivity and Born charges with their ground state (24 atoms, 24 k-points, further k-points of its own for the field's response): 95 s on 16 vCPUs (AMD EPYC).", "pydefect, finite-size charge corrections, 10 runs: 2 to 3 s each on 4 vCPUs, summing to 27 s.", "Its runs, timed or not, include those on the perfect crystal, and the semilocal search for the defect's structures."]}}